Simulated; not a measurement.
{"formula": "Ga4SnS7", "space_group": "Pc", "property": "the gap and the moments in a hybrid functional", "method": {"name": "a hybrid functional, starting from the crystal as relaxed in r²SCAN", "program": "dft", "settings": {"hybrid": "r2SCAN0"}, "run_in": "r²SCAN0", "as_run": ["The DFT code calculated the crystal as relaxed in r²SCAN, with no atom moved, in r²SCAN0, which has 25% exact exchange at every range, with the rest of exchange and correlation from r²SCAN."], "in_general": "Bands and any moments are made self-consistent in the hybrid from the ground state's magnetic order, with atoms held and without spin–orbit coupling. The less a crystal screens, the more exact exchange it needs. In our tests against 125 nonmagnetic solids' measured gaps, HSE06 was mostly nearer where PBE0 gave under 5 eV, which averaged 0.5 too wide. PBE0 was nearer above. Beyond 6.5 eV both fell short. The DFT code gives the levels and the moments, and our own scripts find the band edges among them."}, "notes": ["The DFT code calculated the crystal as relaxed in r²SCAN, with no atom moved, in r²SCAN0, which has 25% exact exchange at every range, with the rest of exchange and correlation from r²SCAN."], "values": {"band_gap_by_r²SCAN0_in_eV": 4.19}, "structure": {"cell": {"a": 7.31, "b": 6.42, "c": 12.515, "beta": 106.36}, "sites": [["Ga", "2a", 0, 0.0605, 0], ["Ga", "2a", 0.2491, 0.4251, 0.508], ["Ga", "2a", 0.3703, 0.2469, 0.2424], ["Ga", "2a", 0.5044, 0.0726, 0.0022], ["Sn", "2a", 0.8489, 0.3677, 0.1984], ["S", "2a", 0.0916, 0.0642, 0.1915], ["S", "2a", 0.2163, 0.2435, 0.9294], ["S", "2a", 0.3629, 0.4198, 0.6924], ["S", "2a", 0.4771, 0.2628, 0.4367], ["S", "2a", 0.6029, 0.0608, 0.1935], ["S", "2a", 0.7325, 0.2586, 0.9565], ["S", "2a", 0.9626, 0.2702, 0.4358]], "relaxed_in": "r²SCAN", "starting_structure": "a measured one from the Crystallography Open Database"}, "notes_on_the_results": {"notes": ["Band gap (r²SCAN0): 4.19 eV, indirect, from the zone-boundary point k = (0.5, 0, 0) to Γ. The least direct gap is 4.42 eV, at Γ. r²SCAN's own gap is 2.70 eV, and its least direct gap is 2.91 eV. Here k is in the reciprocal axes of the conventional cell."]}, "run_times": {"this_calculation": ["r²SCAN0 single point with band energies (24 atoms, 24 k-points, bands at 4 k-points): 40 s on 32 vCPUs (AMD EPYC)."]}}